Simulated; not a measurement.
{"formula": "ZnIr2Se4", "space_group": "Fd-3m", "property": "dielectric response", "method": {"name": "r²SCAN perturbation theory, at 0 K", "program": "dft", "known_error": "In our tests against measurements, in r²SCAN, electronic permittivities over 5, in transition metals' compounds, were typically 16% too high (12 crystals), and static ones under 20 in those compounds were 13% off (10, mostly measured at room temperature)."}, "notes": ["In our tests on crystals that have gaps under 1.5 eV and no Pb or Bi, the electronic permittivity was up to 40% off.", "The indices and the reflectance, at normal incidence, hold well below the gap and above the vibrations, and the polarisability is by Clausius and Mossotti's relation.", "Tensors have x along a and y in the plane of a and b, and a Born tensor is that of the atom at its site's listed position, with a row for each direction of the field.", "The listed frequencies are harmonic, at Γ and transverse, with each degenerate set given once. Stability away from Γ wasn't calculated.", "The values leave out spin–orbit coupling."], "caution": "Some of these results are doubtful; see the notes after them.", "structure": {"origin_choice": 2, "cell": {"a": 10.5}, "sites": [["Zn", "8a", 0.125, 0.125, 0.125], ["Ir", "16d", 0.5, 0.5, 0.5], ["Se", "32e", 0.2632, 0.2632, 0.2632]], "relaxed_in": "r²SCAN", "starting_structure": "a calculated one from the Open Quantum Materials Database"}, "values": {"static_permittivity": 13.6, "electronic_permittivity": 12.5, "ionic_permittivity": 1.11, "refractive_index": 3.53, "principal_refractive_indices": [3.53, 3.53, 3.53], "birefringence": 0.0, "reflectance_below_the_gap": 0.312, "electronic_polarisability_Å3_per_formula_unit": 27.4, "static_permittivity_tensor": [[13.6, 0, 0], [0, 13.6, 0], [0, 0, 13.6]], "electronic_permittivity_tensor": [[12.5, 0, 0], [0, 12.5, 0], [0, 0, 12.5]], "born_charges_e": [{"site": "Zn", "mean": 1.93}, {"site": "Ir", "mean": 0.07, "tensor": [[0.07, 0.32, 0.32], [0.32, 0.07, 0.32], [0.32, 0.32, 0.07]]}, {"site": "Se", "mean": -0.52, "tensor": [[-0.52, -0.12, -0.12], [-0.12, -0.52, -0.12], [-0.12, -0.12, -0.52]]}], "infrared_active_frequencies_cm-1": [109, 166, 224, 250], "permittivity_that_each_adds": [0.65, 0.29, 0.1, 0.07], "other_optical_frequencies_cm-1": [90, 110, 156, 182, 192, 204, 217, 221, 221, 225, 236, 246], "highest_polar_longitudinal_frequency_cm-1": 251}, "ground_state": {"method": "r²SCAN", "program": "dft", "energy_above_hull_meV_per_atom": 25, "magnetic_order": "none"}, "notes_on_the_results": {"notes": ["The k-mesh may be coarse for the vibrations. It wasn't refined further, since a small error in their forces would change the static permittivity by under 4%.", "The least direct gap is only 0.93 eV in r²SCAN, whose gaps are usually too narrow, so the electronic permittivity and the figures that grow with it may be too large. In our tests r²SCAN's ε∞ was 7% above measurement in GaAs, but 29% in Cu₂O, whose band edge has d states.", "Of the 1.11 that the ions add to the mean permittivity, 0.65 comes from the vibration at 109 cm⁻¹ (kinetic energy 57% Zn, 25% Ir and 18% Se), 0.29 from that at 166 cm⁻¹ (64% Ir, 26% Zn and 10% Se) and 0.10 from that at 224 cm⁻¹ (74% Se and 18% Ir). The polar vibrations' mean frequency, weighted by what each adds and taken over inverse squares, is 128 cm⁻¹.", "The lowest optical vibration's kinetic energy is 67% Ir and 33% Se, and the highest one's 56% Se and 42% Ir.", "The structure's symmetry forbids piezoelectricity.", "The remaining notes are on the crystal's structure and ground state.", "At its size, the gap in r²SCAN is typically 20 to 40% too narrow, by our tests, and can be under half the real one."]}, "run_times": {"this_property": ["r²SCAN DFPT Γ-point phonons, permittivity and Born charges with their ground state (14 atoms, 5×5×5 k-mesh, further k-points of its own for the field's response): 2.6 min on 16 vCPUs (Intel Xeon)."]}}